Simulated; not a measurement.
{"formula": "Os3AlSi2", "space_group": "P4/mmm", "property": "optical response and colour of a metal", "method": {"name": "r²SCAN", "program": "dft", "known_error": "In our tests on 21 metals, its reflectance near 633 nm missed the measured one by 4 percentage points in the median, but by 19 to 28 in copper, TiN and AuAl₂, and in an earlier test by 38 in VN."}, "notes": ["The spectrum is that of independent particles, without local fields or spin–orbit coupling. The free electrons' damping isn't calculated, but taken as 0.1 eV. The transitions between bands are smeared by 0.1 eV, and their lifetimes, which would smooth peaks and dips, are left out.", "A reflectance is a flat surface's at normal incidence, and the colour is that of its mirror reflection in daylight. They and ε are means over polarisations. The film is free-standing and has that mean ε, and the sunlight is AM1.5G. The sphere is far smaller than the wavelength, and a value for a range is a mean over photon energy. The dip is the lowest clear local minimum from 390 to 750 nm, and its place is only rough.", "The lowest plasmon is taken as the first energy at which ε₁ rises through zero with an ε₂ under 2, or under 5 if that zero is sharp. The strongest peak of energy loss can lie far higher."], "structure": {"cell": {"a": 2.947, "c": 8.9}, "sites": [["Os", "1a", 0, 0, 0], ["Os", "2g", 0, 0, 0.3237], ["Al", "1d", 0.5, 0.5, 0.5], ["Si", "2h", 0.5, 0.5, 0.1696]], "relaxed_in": "r²SCAN", "starting_structure": "a calculated one from the Alexandria database"}, "values": {"unscreened_plasma_energy_of_free_electrons_eV": 6.61, "least_unscreened_plasma_energy_over_polarisations_eV": 6.36, "polarisation_of_plasmon_and_onset": "none, as they are those of the mean ε", "lowest_plasmon_eV": 1.79, "interband_onset_eV": null, "width_of_clear_window_above_plasmon_eV": 0.0, "reflectance_percent": {"450 nm": 38, "550 nm": 28, "633 nm": 15, "650 nm": 15}, "permittivity_at_633_nm": {"ε1": 3.8, "ε2": 2.1}, "dip_in_reflectance": {"wavelength_nm": 640, "reflectance_percent": 15}, "interband_ε2": {"0.5 eV": 19, "0.75 eV": 6.5, "1 eV": 3.5, "1.25 eV": 2.3, "1.5 eV": 1.7, "2 eV": 1.6, "3 eV": 10, "5 eV": 9.8}, "colour_CIELAB": {"L*": 58, "a*": -7, "b*": -15, "C*": 17}, "sunlight_absorbed_by_an_opaque_piece_percent": 43, "daylight_through_a_10_nm_film_percent": 60, "width_of_hyperbolic_range_eV": 0.0, "absorption_of_a_small_sphere_in_water_um2_per_um3": {"400 to 700 nm": 8.8, "700 to 1350 nm": 16}, "mean_interband_ε2_from_800_to_2500_nm": 5.1}, "ground_state": {"method": "r²SCAN", "program": "dft", "energy_above_hull_meV_per_atom": 0, "magnetic_order": "none"}, "notes_on_the_results": {"notes": ["The free electrons' plasma energy is 6.61 eV (6.7 across c and 6.4 along c). With the transitions between bands, the lowest plasmon lies at 1.79 eV, where the mean ε₁ rises through zero and ε₂, with the free electrons' part, is 2.2. With such a loss a zero counts only if its width is under a fifth of its energy, and this one's width is 0.19 eV, which depends on the assumed damping. By axis, the lowest plasmons are: 1.86 eV across c and 1.68 eV along c.", "Up to 8 eV, the mean ε₂ of the transitions between bands has a local peak of 22 at 3.9 eV. It is already over 1 at 0.3 eV, the lowest energy that is looked at, so no onset is given. It is over 1 at the plasmon, so no clear window, in which it would stay under 1, opens there.", "At 633 nm, by axis, ε is 2.0 + 2.1i across c and 7.3 + 2.1i along c. Depending on the polarisation, it reflects 11% across c and 22% along c, a contrast of 11 points.", "Between 0.5 and 5 eV, a small sphere of it in water absorbs with its most prominent peak at 1.70 eV, where its cross-section for each volume is 57 μm² per μm³ and ε is −3.6 + 2.4i for the polarisation that absorbs most. The sphere's plasmon needs ε₁ near −3.5 and a small ε₂.", "From 3.98 eV to 4.23 eV, ε₁ is negative for one polarisation and positive for another, and that is the widest of several such stretches. But to count as hyperbolic it has to be larger in size than ε₂ in both, and no such range is 0.05 eV wide. Within that stretch it comes nearest at 4.08 eV, where ε is 4.2 + 16i across c and −2.4 + 18i along c."]}, "run_times": {"this_property": ["r²SCAN single point with independent-particle optics (6 atoms, 768 k-points, 192-point k-mesh for the optics, 71 bands, k·p interpolation between the k-points): 49 s on 4 vCPUs (Intel Xeon)."]}}